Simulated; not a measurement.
{"formula": "CaZnOS", "space_group": "Cmc2_1", "property": "refractive index and optical absorption", "method": {"name": "r²SCAN by independent particles, moved to HSE06's gap, without excitons, local fields, phonons or spin–orbit coupling", "program": "dft", "known_error": "In our tests on 54 crystals with direct gaps over 1.2 eV, it missed the refractive index measured below the gap by 3% on average, while Abbe numbers were about a quarter too high, and absorption near the edge was often only half the measured."}, "notes": ["The onsets share the error of HSE06's gap. In our tests on 150 semiconductors to which it gave 1 to 4 eV, HSE06 missed the measured gap by 0.3 eV on average, and was up to about 1 eV too narrow in ionic ones.", "The remaining notes are on the crystal's structure and ground state.", "The gap in r²SCAN is typically 20 to 30% too narrow, by our tests."], "values": {"refractive_index_at_long_wavelengths": 2.05, "electronic_permittivity": 4.21, "refractive_index_at_589_nm": 2.11, "refractive_index_at_589_nm_by_polarisation": {"along a": 2.19, "along b": 2.09, "along c": 2.07}, "birefringence_at_long_wavelengths": 0.108, "birefringence_at_589_nm": 0.123, "abbe_number": 24, "onset_of_direct_absorption_at_1_per_μm_eV": 4.02, "onset_above_band_gap_eV": 0.08, "onset_of_direct_absorption_at_10_per_μm_eV": 5.0, "direct_absorption_at_589_nm_per_μm": 0, "efficiency_of_an_ideal_solar_cell_0.5_μm_thick_by_direct_absorption_percent": 0.0}, "structure": {"cell": {"a": 3.75, "b": 13.137, "c": 5.711}, "sites": [["Ca", "4a", 0, 0.1581, 0], ["Zn", "4a", 0, 0.4357, 0.0911], ["O", "4a", 0, 0.4348, 0.4376], ["S", "4a", 0, 0.1671, 0.495]], "relaxed_in": "r²SCAN", "starting_structure": "a calculated one from the Open Quantum Materials Database"}, "ground_state": {"method": "r²SCAN", "program": "dft", "energy_above_hull_meV_per_atom": 24, "magnetic_order": "none"}, "notes_on_the_results": {"notes": ["Every transition is moved up by 0.69 eV, which makes the least direct gap 3.94 eV, as in HSE06. That is also its band gap.", "The transition across r²SCAN's least direct gap, at Γ, is allowed: its Kane energy 2|p|²/m is 3.06 eV, as a mean over polarisations (9.2 along a, 0.00 along b and 0.00 along c).", "Some polarisation reaches 1 per μm at 3.95 eV, and at 4.19 eV all of them do, a spread of 0.23 eV. By axis, it is first reached at 3.95 eV along a, 4.17 eV along b and 4.19 eV along c.", "Up to 11 eV, the mean ε₂, smoothed by 0.1 eV, has peaks of 6.8 at 6.1 eV and 6.9 at 7.8 eV.", "The remaining notes are on the crystal's structure and ground state.", "Another structure of this formula, one from the Materials Project in space group P6_3mc, lies 19 meV per atom below the crystal."]}, "run_times": {"this_property": ["HSE06 single point (8 atoms, 48 k-points): 10 s on 16 vCPUs (AMD EPYC).", "r²SCAN single point with independent-particle optics (8 atoms, 144 k-points, 73 bands, k·p interpolation between the k-points): 39 s on 4 vCPUs (AMD EPYC).", "r²SCAN single point with independent-particle optics (8 atoms, 144 k-points, 1 k-point for the optics, 25 empty bands): 19 s on 4 vCPUs (AMD EPYC).", "Together these used 6.5 vCPU-minutes."]}}